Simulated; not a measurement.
{"material": "Bi(0001) on Al-ended Ti₃AlC₂(0001) (312 MAX structure)", "family": "metal films on conducting carbides and nitrides", "design": {"metal": "Bi(0001)", "substrate": "Ti3AlC2(0001):Al"}, "interface": "Bi(0001) on Al-ended Ti₃AlC₂(0001) (312 MAX structure)", "metal_structure": "α-arsenic", "model": "A clean film on a clean face, at 0 K. It is strained to a common cell with at least six of its atoms to a layer, and never to a smaller one or a multiple of that, even where the two lattices match, so it usually meets the face at many different sites. The work of adhesion is the work to part them, or twice the metal's surface energy if that is less. The contact angle follows from it by the Young–Dupré equation.", "method": "r²SCAN+rVV10 with PAW at 450 eV, in the DFT code. The learned potential PET-MAD searched for the face's reconstruction and the film's placing, and DFT relaxed the lowest that it found, with the ceramic's lower half held and the film's outer layers rigid. There is no dipole correction. Each material's crystal and surface energy, and an insulator's band edges, were calculated once beforehand, and aren't among this design's timed runs.", "check_against_measurements": {"summary": "The work of adhesion was compared with published wetting, mostly read at second hand (Samsonov 1980, Xiao 1996, Nicholas 1998, Frage 2002, and others). Nearly all is of liquid drops, whose works were divided by 0.78, the median ratio of the liquids' measured tensions to the calculated surface energies. Only six pairs on these crystals were scored, too few for a verdict. Changes between Ag, Cu, Co and Ni on TiN were 0.89 J/m² off, against 1.68 for predicting none. The one change of substrate was 2.7 J/m² off, against a single doubtful angle for Co on ZrN, so the least change is supported only for a change of metal. On TiN and TiC, Ag, Cu, Co and Sn came out 0.5 to 1.2 J/m² too high. Pairs that reacted in the laboratory or were disputed were left out, though some are allowed here, such as Co on TiC. The angle was not scored, and the height is unchecked. Those six are all on the rock salt structure. Two that were found later, Cu on Mo₂C and Ag on Ti₂SnC, were missed by 0.1 and 0.2 J/m². The second was calculated to wet fully, so its value is just twice silver's surface energy. The other structures are unchecked, as are films of Sb, Bi and compounds.", "properties": {"work of adhesion": {"bar": "missed, with an error in a change of 1.30 J/m² where at most 0.45 was allowed, on 4 independent changes where 8 were needed", "least_change_taken_as_resolved": "1.5 J/m²"}}}, "warnings": ["This face's ending names its highest atoms, or an ionic crystal's highest cation, which needn't make up its whole outer plane.", "There is no spin–orbit coupling, which weakens the bonds of metallic bismuth, and lowers the conduction edge of a compound of lead or bismuth."], "work_of_adhesion_J_per_m2": 0.62, "work_to_part_J_per_m2": 0.83, "work_to_part_before_sides_relax_J_per_m2": 0.95, "work_to_part_by_PET_MAD_J_per_m2": 0.62, "given_back_as_sides_relax_J_per_m2": {"film": 0.11, "ceramic": 0.01}, "contact_angle_degrees": 0, "metal_surface_energy_J_per_m2": 0.31, "ceramic_surface_energy_mean_of_both_faces_J_per_m2": 2.29, "first_layer_above_highest_ceramic_atom_angstrom": 2.56, "first_layer_to_nearest_ceramic_atom": {"Bi–Ti": {"least_angstrom": 4.55, "mean_angstrom": 4.95, "film_atoms": 7, "film_atoms_near_the_least": 3, "near_means_within_angstrom": 0.35}, "Bi–C": {"least_angstrom": 5.81, "mean_angstrom": 6.03, "film_atoms": 7, "film_atoms_near_the_least": 5, "near_means_within_angstrom": 0.35}, "Bi–Al": {"least_angstrom": 2.86, "mean_angstrom": 2.9, "film_atoms": 7, "film_atoms_near_the_least": 7, "near_means_within_angstrom": 0.35}}, "in_the_top_angstrom_of_a_cell_of_the_bare_face": "1 Al", "area_angstrom2": 121.9, "film_principal_strains": [0.0496, -0.0622], "angle_as_laid_between_film_shortest_in_plane_bond_and_face_shortest_repeat_degrees": 9.8, "k_mesh": [3, 2, 1], "crystals": ["Ti₃AlC₂ is indexed in P63/mmc, with a = 3.064 Å, c = 18.600 Å, as DFT relaxed it. It started from the Materials Project's entry mp-3747, which PET-MAD relaxed first.", "Bi is indexed in R-3m, with a = 4.521 Å, c = 12.034 Å, as DFT relaxed it. It started from the Crystallography Open Database's entry 9009658, which PET-MAD relaxed first."], "structure_relaxed_by_PET_MAD": {"cell_angstrom": [[-7.66, 2.653, 0.0], [-7.66, -13.267, 0.0], [0.0, 0.0, 39.579]], "elements": ["Ti", "Ti", "Ti", "Ti", "Ti", "Ti", "Ti", "Ti", "Ti", "Ti", "Ti", "Ti", "Ti", "Ti", "Ti", "C", "C", "C", "C", "C", "C", "C", "C", "C", "C", "C", "C", "C", "C", "C", "Ti", "Ti", "Ti", "Ti", "Ti", "Ti", "Ti", "Ti", "Ti", "Ti", "Ti", "Ti", "Ti", "Ti", "Ti", "C", "C", "C", "C", "C", "C", "C", "C", "C", "C", "C", "C", "C", "C", "C", "Ti", "Ti", "Ti", "Ti", "Ti", "Ti", "Ti", "Ti", "Ti", "Ti", "Ti", "Ti", "Ti", "Ti", "Ti", "Al", "Al", "Al", "Al", "Al", "Al", "Al", "Al", "Al", "Al", "Al", "Al", "Al", "Al", "Al", "Ti", "Ti", "Ti", "Ti", "Ti", "Ti", "Ti", "Ti", "Ti", "Ti", "Ti", "Ti", "Ti", "Ti", "Ti", "C", "C", "C", "C", "C", "C", "C", "C", "C", "C", "C", "C", "C", "C", "C", "Ti", "Ti", "Ti", "Ti", "Ti", "Ti", "Ti", "Ti", "Ti", "Ti", "Ti", "Ti", "Ti", "Ti", "Ti", "C", "C", "C", "C", "C", "C", "C", "C", "C", "C", "C", "C", "C", "C", "C", "Ti", "Ti", "Ti", "Ti", "Ti", "Ti", "Ti", "Ti", "Ti", "Ti", "Ti", "Ti", "Ti", "Ti", "Ti", "Al", "Al", "Al", "Al", "Al", "Al", "Al", "Al", "Al", "Al", "Al", "Al", "Al", "Al", "Al", "Bi", "Bi", "Bi", "Bi", "Bi", "Bi", "Bi", "Bi", "Bi", "Bi", "Bi", "Bi", "Bi", "Bi", "Bi", "Bi", "Bi", "Bi", "Bi", "Bi", "Bi", "Bi", "Bi", "Bi", "Bi", "Bi", "Bi", "Bi", "Bi", "Bi", "Bi", "Bi", "Bi", "Bi", "Bi", "Bi", "Bi", "Bi", "Bi", "Bi", "Bi", "Bi"], "positions_angstrom": [[-9.192, -8.845, 5.5], [-12.256, -8.845, 5.5], [-7.66, -11.498, 5.5], [-7.66, -6.191, 5.5], [-10.724, -6.191, 5.5], [-6.128, -8.845, 5.5], [-6.128, -3.538, 5.5], [-9.192, -3.538, 5.5], [-4.596, -6.191, 5.5], [-4.596, -0.884, 5.5], [-7.66, -0.884, 5.5], [-3.064, -3.538, 5.5], [-10.724, -11.498, 5.5], [-6.128, 1.769, 5.5], [-1.532, -0.884, 5.5], [-7.66, -9.729, 6.523], [-10.724, -9.729, 6.523], [-13.787, -9.729, 6.523], [-6.128, -7.076, 6.523], [-9.192, -7.076, 6.523], [-12.255, -7.076, 6.523], [-4.596, -4.422, 6.523], [-7.66, -4.422, 6.523], [-10.724, -4.422, 6.523], [-3.064, -1.769, 6.523], [-6.128, -1.769, 6.523], [-9.192, -1.769, 6.523], [-9.192, -12.383, 6.523], [-4.596, 0.884, 6.523], [-7.66, 0.884, 6.523], [-13.787, -7.961, 7.852], [-9.192, -10.614, 7.852], [-12.256, -10.614, 7.852], [-12.256, -5.307, 7.852], [-7.66, -7.961, 7.852], [-10.724, -7.961, 7.852], [-10.724, -2.654, 7.852], [-6.128, -5.307, 7.852], [-9.192, -5.307, 7.852], [-9.192, -0.0, 7.852], [-4.596, -2.654, 7.852], [-7.66, -2.654, 7.852], [-7.66, 2.653, 7.852], [-3.064, -0.0, 7.852], [-6.128, -0.0, 7.852], [-9.192, -8.845, 9.13], [-12.256, -8.845, 9.13], [-7.66, -11.499, 9.13], [-7.66, -6.192, 9.13], [-10.724, -6.192, 9.13], [-6.128, -8.845, 9.13], [-6.128, -3.538, 9.13], [-9.192, -3.538, 9.13], [-4.596, -6.192, 9.13], [-4.596, -0.885, 9.13], [-7.66, -0.885, 9.13], [-3.064, -3.538, 9.13], [-10.724, -11.499, 9.13], [-6.128, 1.769, 9.13], [-1.532, -0.885, 9.13], [-7.66, -9.73, 10.205], [-10.724, -9.73, 10.205], [-13.788, -9.73, 10.205], [-6.128, -7.076, 10.205], [-9.192, -7.076, 10.205], [-12.256, -7.076, 10.205], [-4.596, -4.423, 10.205], [-7.66, -4.423, 10.205], [-10.724, -4.423, 10.205], [-3.064, -1.769, 10.205], [-6.128, -1.769, 10.205], [-9.192, -1.769, 10.205], [-9.192, -12.383, 10.205], [-4.596, 0.884, 10.205], [-7.66, 0.884, 10.205], [-6.128, -10.614, 12.492], [-9.192, -10.614, 12.492], [-12.256, -10.614, 12.492], [-4.596, -7.96, 12.492], [-7.66, -7.96, 12.492], [-10.724, -7.96, 12.492], [-3.064, -5.307, 12.492], [-6.128, -5.307, 12.492], [-9.192, -5.307, 12.492], [-1.532, -2.653, 12.492], [-4.596, -2.653, 12.492], [-7.66, -2.653, 12.492], [0.0, 0.0, 12.492], [-3.064, 0.0, 12.492], [-6.128, 0.0, 12.492], [-7.658, -9.734, 14.785], [-10.721, -9.733, 14.786], [-13.785, -9.732, 14.785], [-6.126, -7.081, 14.782], [-9.19, -7.081, 14.783], [-12.253, -7.081, 14.784], [-4.593, -4.426, 14.78], [-7.658, -4.427, 14.78], [-10.722, -4.428, 14.782], [-3.061, -1.771, 14.782], [-6.126, -1.772, 14.781], [-9.19, -1.773, 14.78], [-9.19, -12.386, 14.785], [-4.593, 0.882, 14.784], [-7.658, 0.882, 14.782], [-9.19, -8.851, 15.86], [-12.253, -8.85, 15.861], [-7.658, -11.503, 15.861], [-7.658, -6.197, 15.856], [-10.722, -6.198, 15.858], [-6.126, -8.851, 15.858], [-6.126, -3.543, 15.853], [-9.19, -3.544, 15.855], [-4.594, -6.197, 15.855], [-4.594, -0.888, 15.856], [-7.658, -0.889, 15.855], [-3.061, -3.543, 15.854], [-10.722, -11.502, 15.861], [-6.126, 1.766, 15.859], [-1.53, -0.888, 15.858], [-6.124, -10.618, 17.165], [-9.191, -10.619, 17.167], [-12.252, -10.616, 17.165], [-4.594, -7.966, 17.16], [-7.659, -7.965, 17.158], [-10.721, -7.964, 17.166], [-3.061, -5.312, 17.157], [-6.125, -5.31, 17.152], [-9.192, -5.311, 17.159], [-1.531, -2.657, 17.156], [-4.592, -2.655, 17.155], [-7.66, -2.659, 17.156], [0.002, -0.001, 17.161], [-3.063, -0.0, 17.161], [-6.128, -0.002, 17.158], [-7.656, -9.736, 18.448], [-10.72, -9.736, 18.459], [-13.785, -9.734, 18.452], [-6.124, -7.078, 18.439], [-9.188, -7.081, 18.452], [-12.251, -7.082, 18.449], [-4.592, -4.427, 18.437], [-7.66, -4.427, 18.442], [-10.719, -4.429, 18.449], [-3.061, -1.775, 18.443], [-6.128, -1.773, 18.432], [-9.192, -1.778, 18.445], [-9.19, -12.386, 18.457], [-4.592, 0.882, 18.448], [-7.66, 0.88, 18.445], [-9.181, -8.848, 19.539], [-12.253, -8.846, 19.548], [-7.652, -11.5, 19.543], [-7.651, -6.192, 19.519], [-10.725, -6.195, 19.543], [-6.125, -8.846, 19.536], [-6.124, -3.536, 19.523], [-9.19, -3.544, 19.54], [-4.593, -6.192, 19.528], [-4.603, -0.893, 19.529], [-7.658, -0.893, 19.53], [-3.064, -3.543, 19.532], [-10.724, -11.504, 19.553], [-6.129, 1.761, 19.532], [-1.533, -0.889, 19.529], [-6.102, -10.57, 21.761], [-9.195, -10.654, 21.78], [-12.27, -10.618, 21.774], [-4.66, -7.887, 21.749], [-7.655, -8.019, 21.769], [-10.66, -8.025, 21.75], [-3.08, -5.319, 21.781], [-6.018, -5.24, 21.737], [-9.224, -5.284, 21.779], [-1.545, -2.769, 21.756], [-4.56, -2.656, 21.732], [-7.685, -2.693, 21.752], [0.086, 0.041, 21.771], [-3.191, 0.021, 21.759], [-6.151, 0.011, 21.745], [-11.776, -6.802, 24.186], [-7.49, -6.068, 24.13], [-10.656, -2.619, 24.61], [-12.821, -10.998, 24.553], [-16.214, -7.493, 24.515], [-13.872, -15.12, 24.171], [-17.036, -11.596, 24.071], [-13.64, -8.448, 26.024], [-9.352, -7.648, 26.119], [-12.644, -4.34, 26.08], [-14.765, -12.766, 26.08], [-10.377, -11.938, 26.155], [-8.092, -3.56, 26.026], [-18.97, -13.254, 25.969], [-14.698, -6.072, 28.455], [-10.321, -5.314, 28.455], [-5.944, -4.556, 28.455], [-15.792, -10.242, 28.455], [-11.415, -9.484, 28.455], [-16.886, -14.412, 28.455], [-12.509, -13.653, 28.455], [-12.145, -6.957, 30.068], [-7.768, -6.198, 30.068], [-11.05, -2.787, 30.068], [-13.239, -11.126, 30.068], [-16.522, -7.715, 30.068], [-14.333, -15.296, 30.068], [-17.616, -11.884, 30.068], [-13.968, -8.599, 32.466], [-9.591, -7.841, 32.466], [-12.874, -4.43, 32.466], [-15.063, -12.769, 32.466], [-10.686, -12.011, 32.466], [-8.497, -3.671, 32.466], [-19.44, -13.527, 32.466], [-14.698, -6.072, 34.079], [-10.321, -5.314, 34.079], [-5.944, -4.556, 34.079], [-15.792, -10.242, 34.079], [-11.415, -9.484, 34.079], [-16.886, -14.412, 34.079], [-12.509, -13.653, 34.079]]}, "structure_relaxed_by_DFT": {"cell_angstrom": [[-7.66, 2.653, 0.0], [-7.66, -13.267, 0.0], [0.0, 0.0, 39.579]], "elements": ["Ti", "Ti", "Ti", "Ti", "Ti", "Ti", "Ti", "Ti", "Ti", "Ti", "Ti", "Ti", "Ti", "Ti", "Ti", "C", "C", "C", "C", "C", "C", "C", "C", "C", "C", "C", "C", "C", "C", "C", "Ti", "Ti", "Ti", "Ti", "Ti", "Ti", "Ti", "Ti", "Ti", "Ti", "Ti", "Ti", "Ti", "Ti", "Ti", "C", "C", "C", "C", "C", "C", "C", "C", "C", "C", "C", "C", "C", "C", "C", "Ti", "Ti", "Ti", "Ti", "Ti", "Ti", "Ti", "Ti", "Ti", "Ti", "Ti", "Ti", "Ti", "Ti", "Ti", "Al", "Al", "Al", "Al", "Al", "Al", "Al", "Al", "Al", "Al", "Al", "Al", "Al", "Al", "Al", "Ti", "Ti", "Ti", "Ti", "Ti", "Ti", "Ti", "Ti", "Ti", "Ti", "Ti", "Ti", "Ti", "Ti", "Ti", "C", "C", "C", "C", "C", "C", "C", "C", "C", "C", "C", "C", "C", "C", "C", "Ti", "Ti", "Ti", "Ti", "Ti", "Ti", "Ti", "Ti", "Ti", "Ti", "Ti", "Ti", "Ti", "Ti", "Ti", "C", "C", "C", "C", "C", "C", "C", "C", "C", "C", "C", "C", "C", "C", "C", "Ti", "Ti", "Ti", "Ti", "Ti", "Ti", "Ti", "Ti", "Ti", "Ti", "Ti", "Ti", "Ti", "Ti", "Ti", "Al", "Al", "Al", "Al", "Al", "Al", "Al", "Al", "Al", "Al", "Al", "Al", "Al", "Al", "Al", "Bi", "Bi", "Bi", "Bi", "Bi", "Bi", "Bi", "Bi", "Bi", "Bi", "Bi", "Bi", "Bi", "Bi", "Bi", "Bi", "Bi", "Bi", "Bi", "Bi", "Bi", "Bi", "Bi", "Bi", "Bi", "Bi", "Bi", "Bi", "Bi", "Bi", "Bi", "Bi", "Bi", "Bi", "Bi", "Bi", "Bi", "Bi", "Bi", "Bi", "Bi", "Bi"], "positions_angstrom": [[-9.192, -8.845, 5.5], [-12.256, -8.845, 5.5], [-7.66, -11.498, 5.5], [-7.66, -6.191, 5.5], [-10.724, -6.191, 5.5], [-6.128, -8.845, 5.5], [-6.128, -3.538, 5.5], [-9.192, -3.538, 5.5], [-4.596, -6.191, 5.5], [-4.596, -0.884, 5.5], [-7.66, -0.884, 5.5], [-3.064, -3.538, 5.5], [-10.724, -11.498, 5.5], [-6.128, 1.769, 5.5], [-1.532, -0.884, 5.5], [-7.66, -9.729, 6.523], [-10.724, -9.729, 6.523], [-13.787, -9.729, 6.523], [-6.128, -7.076, 6.523], [-9.192, -7.076, 6.523], [-12.255, -7.076, 6.523], [-4.596, -4.422, 6.523], [-7.66, -4.422, 6.523], [-10.724, -4.422, 6.523], [-3.064, -1.769, 6.523], [-6.128, -1.769, 6.523], [-9.192, -1.769, 6.523], [-9.192, -12.383, 6.523], [-4.596, 0.884, 6.523], [-7.66, 0.884, 6.523], [-13.787, -7.961, 7.852], [-9.192, -10.614, 7.852], [-12.256, -10.614, 7.852], [-12.256, -5.307, 7.852], [-7.66, -7.961, 7.852], [-10.724, -7.961, 7.852], [-10.724, -2.654, 7.852], [-6.128, -5.307, 7.852], [-9.192, -5.307, 7.852], [-9.192, -0.0, 7.852], [-4.596, -2.654, 7.852], [-7.66, -2.654, 7.852], [-7.66, 2.653, 7.852], [-3.064, -0.0, 7.852], [-6.128, -0.0, 7.852], [-9.192, -8.845, 9.13], [-12.256, -8.845, 9.13], [-7.66, -11.499, 9.13], [-7.66, -6.192, 9.13], [-10.724, -6.192, 9.13], [-6.128, -8.845, 9.13], [-6.128, -3.538, 9.13], [-9.192, -3.538, 9.13], [-4.596, -6.192, 9.13], [-4.596, -0.885, 9.13], [-7.66, -0.885, 9.13], [-3.064, -3.538, 9.13], [-10.724, -11.499, 9.13], [-6.128, 1.769, 9.13], [-1.532, -0.885, 9.13], [-7.66, -9.73, 10.205], [-10.724, -9.73, 10.205], [-13.788, -9.73, 10.205], [-6.128, -7.076, 10.205], [-9.192, -7.076, 10.205], [-12.256, -7.076, 10.205], [-4.596, -4.423, 10.205], [-7.66, -4.423, 10.205], [-10.724, -4.423, 10.205], [-3.064, -1.769, 10.205], [-6.128, -1.769, 10.205], [-9.192, -1.769, 10.205], [-9.192, -12.383, 10.205], [-4.596, 0.884, 10.205], [-7.66, 0.884, 10.205], [-6.128, -10.614, 12.492], [-9.192, -10.614, 12.492], [-12.256, -10.614, 12.492], [-4.596, -7.96, 12.492], [-7.66, -7.96, 12.492], [-10.724, -7.96, 12.492], [-3.064, -5.307, 12.492], [-6.128, -5.307, 12.492], [-9.192, -5.307, 12.492], [-1.532, -2.653, 12.492], [-4.596, -2.653, 12.492], [-7.66, -2.653, 12.492], [0.0, 0.0, 12.492], [-3.064, 0.0, 12.492], [-6.128, 0.0, 12.492], [-7.662, -9.732, 14.782], [-10.726, -9.731, 14.783], [-13.789, -9.729, 14.781], [-6.13, -7.079, 14.78], [-9.194, -7.079, 14.782], [-12.258, -7.078, 14.782], [-4.597, -4.425, 14.776], [-7.663, -4.426, 14.778], [-10.726, -4.426, 14.779], [-3.066, -1.769, 14.778], [-6.13, -1.77, 14.776], [-9.194, -1.772, 14.777], [-9.195, -12.382, 14.782], [-4.598, 0.886, 14.78], [-7.662, 0.885, 14.779], [-9.194, -8.846, 15.858], [-12.258, -8.846, 15.858], [-7.664, -11.499, 15.858], [-7.663, -6.194, 15.855], [-10.726, -6.195, 15.856], [-6.131, -8.847, 15.856], [-6.132, -3.54, 15.849], [-9.196, -3.541, 15.852], [-4.599, -6.194, 15.854], [-4.599, -0.885, 15.851], [-7.664, -0.885, 15.85], [-3.067, -3.539, 15.851], [-10.727, -11.499, 15.859], [-6.132, 1.77, 15.856], [-1.536, -0.884, 15.854], [-6.132, -10.616, 17.152], [-9.196, -10.615, 17.156], [-12.26, -10.614, 17.152], [-4.599, -7.963, 17.15], [-7.663, -7.964, 17.152], [-10.727, -7.963, 17.155], [-3.068, -5.31, 17.146], [-6.13, -5.309, 17.146], [-9.196, -5.309, 17.151], [-1.538, -2.656, 17.145], [-4.6, -2.656, 17.142], [-7.666, -2.655, 17.142], [-0.006, 0.001, 17.151], [-3.071, 0.0, 17.15], [-6.132, -0.001, 17.143], [-7.665, -9.732, 18.438], [-10.727, -9.73, 18.443], [-13.796, -9.729, 18.437], [-6.129, -7.078, 18.433], [-9.194, -7.078, 18.442], [-12.26, -7.078, 18.432], [-4.6, -4.422, 18.426], [-7.666, -4.423, 18.429], [-10.728, -4.425, 18.435], [-3.072, -1.772, 18.428], [-6.135, -1.77, 18.415], [-9.198, -1.773, 18.43], [-9.2, -12.382, 18.44], [-4.604, 0.884, 18.434], [-7.668, 0.882, 18.43], [-9.19, -8.849, 19.533], [-12.263, -8.844, 19.526], [-7.668, -11.5, 19.534], [-7.657, -6.189, 19.516], [-10.731, -6.196, 19.529], [-6.131, -8.848, 19.52], [-6.137, -3.531, 19.505], [-9.199, -3.541, 19.524], [-4.596, -6.187, 19.518], [-4.612, -0.892, 19.515], [-7.662, -0.891, 19.51], [-3.068, -3.543, 19.52], [-10.734, -11.499, 19.534], [-6.138, 1.767, 19.517], [-1.543, -0.889, 19.512], [-6.092, -10.606, 21.732], [-9.209, -10.636, 21.749], [-12.293, -10.628, 21.735], [-4.625, -7.928, 21.725], [-7.676, -7.986, 21.763], [-10.725, -7.98, 21.729], [-3.064, -5.314, 21.751], [-6.034, -5.248, 21.72], [-9.218, -5.303, 21.759], [-1.55, -2.705, 21.738], [-4.574, -2.657, 21.705], [-7.672, -2.671, 21.72], [0.016, -0.01, 21.761], [-3.143, 0.008, 21.741], [-6.176, -0.013, 21.715], [-11.79, -6.799, 24.254], [-7.502, -6.099, 24.065], [-10.671, -2.606, 24.607], [-12.803, -10.991, 24.529], [-16.23, -7.495, 24.493], [-13.9, -15.154, 24.226], [-17.07, -11.642, 24.078], [-13.701, -8.471, 25.986], [-9.387, -7.675, 26.08], [-12.626, -4.366, 26.053], [-14.732, -12.785, 26.022], [-10.396, -11.907, 26.142], [-8.134, -3.59, 26.004], [-19.062, -13.287, 25.995], [-14.673, -6.066, 28.397], [-10.296, -5.308, 28.397], [-5.919, -4.55, 28.397], [-15.767, -10.236, 28.397], [-11.39, -9.478, 28.397], [-16.861, -14.406, 28.397], [-12.484, -13.648, 28.397], [-12.12, -6.951, 30.009], [-7.742, -6.193, 30.009], [-11.025, -2.781, 30.009], [-13.214, -11.12, 30.009], [-16.496, -7.709, 30.009], [-14.308, -15.29, 30.009], [-17.591, -11.879, 30.009], [-13.943, -8.593, 32.408], [-9.566, -7.835, 32.408], [-12.849, -4.424, 32.408], [-15.038, -12.763, 32.408], [-10.66, -12.005, 32.408], [-8.472, -3.666, 32.408], [-19.414, -13.521, 32.408], [-14.673, -6.066, 34.021], [-10.296, -5.308, 34.021], [-5.919, -4.55, 34.021], [-15.767, -10.236, 34.021], [-11.39, -9.478, 34.021], [-16.861, -14.406, 34.021], [-12.484, -13.648, 34.021]]}, "work_of_adhesion_is_capped": "The calculated work to part is larger than the metal's own work of cohesion, so the work of adhesion is the latter. The work to part is the interface's, and a margin of under about 0.1 J/m² doesn't settle which would break first.", "run_times": ["search of a film's placings with PET-MAD (222 atoms): 134 s on 16 vCPUs (AMD EPYC).", "r²SCAN+rVV10 relaxation of a slab (222 atoms): 227 s on 60 vCPUs (AMD EPYC).", "r²SCAN+rVV10 relaxation of a slab, 4 runs (42 to 180 atoms): 78 to 584 s each on 16 vCPUs (AMD EPYC, Intel Xeon)."]}